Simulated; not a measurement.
{"film": "Mo", "face": "Mo(110)", "precursor": "MoH2(EtCp)2", "co_reactants": ["NH3"], "abbreviations": {"EtCpH": "1-ethylcyclopentadiene, C7H10", "EtCp": "ethylcyclopentadienyl, C7H9"}, "about": "A calculated cycle of thermal atomic layer deposition (ALD), in growth on one face of the film itself, so it says nothing of nucleation on another material. Its values are calculated, and use a measurement only where they say so. The precursor and the process may never have been tried, and volatility wasn't calculated. * marks an adsorbed species, (g) a gas and (s) a solid. Formulas show which atoms are joined, and no multiple bonds.", "caveat": "In rev-vdW-DF2's tests of this slab with Cl, CO and an adatom, a finer k-mesh than the energies' moved an energy of adsorption by up to 0.03 eV (1.5%), a wider cell (where the site was the same) by 0.02 eV (0.8%), and more held layers by 0.02 eV (0.9%), where the percentages are of those energies' mean size. ", "series": ["Thermal ALD on Mo(110) with NH3, in which the metal's precursor changes", "Thermal ALD on Mo(110) from MoH2(EtCp)2, in which the co-reactant changes", "Thermal ALD from MoH2(EtCp)2 and NH3, in which the film or its face changes"], "conditions": "MoH2(EtCp)2 at 10 Pa for 2 s, then NH3 at 100 Pa for 10 s, each followed by 5 s in vacuum.", "method": {"slab": "The slab was cut from the crystal at rev-vdW-DF2's lattice (a = 3.149 Å), and is 6.7 Å thick, with its lowest 50% of atoms held.", "dft": "Plane-wave PAW DFT in our DFT code. Each adsorbed fragment and each step was calculated alone on a slab about 11 to 14 Å wide. Learned potentials proposed poses and paths, and rev-vdW-DF2 gave the structures and the adsorbates' harmonic vibrations. r²SCAN+rVV10, optB88-vdW and RPBE are single points on those. optB88-vdW is close kin to rev-vdW-DF2, so their agreement shows little. RPBE has no dispersion, and can leave a molecule unbound on those structures, which acts as a false barrier to its landing, so its kinetics means little for bulky precursors.", "network": "The steps were listed by rule: the loss of each ligand, the scissions of small fragments, chosen transfers of H and of ligands, and the ways to volatile products. A step outside that list may be faster. A metal complex or silane that any of our cycles doses is taken only in the pose in which it lands, even where a step makes it on the face. Some have a form that is lower by 0.2 to about 2 eV, so such a step can be far too slow. A larger ligand breaks down only by the one or two routes that a rough search with the learned potential PET-MAD found easiest, and takes H in one order. That choice matters: for one Ru precursor, adding other cycles' carbon fragments cut the growth 7 to 600 times, and the precursor's own deposition thousands of times.", "rates": "Harmonic transition-state theory, on the adsorbates' own modes less a saddle's lowest, with those under 50 cm⁻¹ raised to that, and ideal gases with their full entropy. There's no tunnelling, and equivalent paths count once. Diffusion and a molecule's landing in its adsorbed state are assumed to have no barrier. An atom joins or leaves a solid, with no barrier, as a bare adatom. On a flat face a lone one usually lies well above the solid, so the last ligand may leave more easily at a real step or island. A metal atom can also do so with one of the face's O, as at a kink, and in a further run with one halogen. Either can give etching, which may or may not be real. Where DFT's layers of a compound film's own elements, or of Al or Zn, gather into islands, atoms also pass straight between those and the solids, which can speed etching as well as growth, though a step's values are a lone adatom's. Other atoms first have to leave theirs.", "simulation": "Our own mean-field rate equations, with 15 sites a nm² and nothing fitted to measurements, ran from the clean face for up to 100 cycles. Residues can go on building up for thousands, so even a growth that isn't marked as still changing may later fall, or stop. By-products never return, one with a metal, Si or B but no C or H leaves no faster than its vapour pressure in that functional allows (where it isn't also a reactant, and the calculated solids and 100 Pa of O2 can make it up; RPBE's is often many powers of ten above the others', and can give false etching), and the face keeps its structure. In a cycle, residues stay on top and block the face, and a solid that their chemical potentials favour is only noted. The precursor was also run by itself, on the steps that all its cycles on this face share, and once more with its metal's carbides, nitrides, oxides and phosphides free to grow and one atomic layer of the film within reach. Any carbon of its own can also become graphite, with no barrier, in a third such run, and in no other. In those three its own O, and its N except on a nitride, are crowded as its other fragments are. No other solid has a surface of its own, so the model can miss the growth of an oxide that ends a real window. The cycles ended sooner only where they repeated exactly, or were very slow to integrate. Any others are marked as still changing if their deposit varied by over 5% plus 0.005 atoms a nm² in the last 30, unless they swing. A swing's mean can depend on the time steps. Bare foreign adatoms that are under 1e-20 a site name no solid, unless the face also holds islands of them, or bare carbon chains.", "crowding": "A fragment's binding weakens as in DFT's layers of it, or of one with the same two or more atoms other than H, and steeply beyond the densest, which a small cell can make too sharp for a large ligand. Any other, and NH3, is raised by the layer's spreading pressure times its van der Waals footprint, and if it's volatile by at most its binding. Any attraction in DFT's layers is left out, unless single atoms gather into islands. A gas with a calculated vapour pressure counts as volatile above 1e-4 Pa, a sharp switch that can itself start or stop the growth. Only this cycle's own layers lend their curves, so another cycle on this face may crowd the same fragment differently. A molecule that may lie on top of the layer takes almost no room, so one that evaporates slowly can pile up past a layer. A metal complex's saddle is raised as its reactants are, and any other by the mean of its two sides. There are no hydrogen bonds between unlike species, so NH3 and H2O are hindered too much. In 5678 of our rev-vdW-DF2 calculations of a fragment or a saddle in a layer of another, made after this rule was chosen, the mean rise was 0.52 eV, and 0.80 eV by this rule, whose mean error was 0.50 eV (77% of the rises' mean size). 40% of those layers were of O, CO, Cl or F, and 75% on pure metals. A full layer can jam, since a step's products need their whole size in it, which can give a false lack of growth. Growth can be very sensitive to those sizes: making one residue 7% smaller cut one cycle's a hundredfold, and giving fragments that differ only in H their own sizes, in place of one, moved some onsets by over 200 K, in several functionals alike. The model also assumes that H crowds only H, that bare metal atoms crowd only each other, that a co-reactant's own O, N, halogen, Si, B, Al or Zn species crowd only each other (but for O beside a halide or oxide precursor), and that all the rest crowd each other. In DFT's layers those groups do crowd each other. The assumption stands in for a real layer's defects and for reactions on top of it, so the groups' amounts can add up to more than a real face holds. One further run has a single group. Where a layer was calculated in two cells, and its lone fragment binds more strongly in the wider one than in the narrower, that gain counts as part of the crowding here, also for the fragments that take its curve, and so isn't in the printed steps."}, "checks_against_measurements": ["This model missed our pass mark against published processes (70% of each outcome right, and temperatures within 50 K, better than guessing their median and 75% in order). So did an earlier version, whose cases guided its changes. It ran at its own doses, on flat faces, and is fitted to no case, but wasn't built blind to any. Growth counted, self-limited or not, at any temperature that the paper tried, unless one foreign solid stayed favoured. The figures are rev-vdW-DF2's. Its new cases are too few for a pass. Of 6 processes that grew the metal, it grew it in 3, but all of those are just old cases with one more dose. In 6 that grew an oxide or a nitride, it grew no metal, but nothing else either. For 7 precursors, its temperatures of decomposition were a mean 219 K from the published ones (42% of the absolute temperature; +162 K with its sign), or 120 K (23%; +40 K) if their carbon can become graphite, against 85 K for guessing their median. Many of the published ones are only upper bounds, and one is disputed. On the old cases, which are no test of the changes, it grew the metal in 19 of the 24 that did (RPBE in 4, and rev-vdW-DF2 in 2 if every adsorbate crowds every other), and wrongly in 3 of the 11 that didn't. It was off by 78 K (16%; +58 K) in 18 lowest reported temperatures of growth, against 47 K for guessing, and by 267 K (50%; +255 K) in 8 of decomposition, or 126 K (24%; +37 K) with graphite, against 86 K. Temperatures outside 50 to 650 °C count as those ends, and without graphite 9 of the 15 precursors didn't decompose below 650 °C. Most of the processes that grew the metal burn the ligands of Ru, Rh or Ir, and none confirms the model's growth from a chloride, or of a silicide or an aluminide.", "Against the tabulated enthalpies of 26 whole reactions of 12 precursors (halides, carbonyls and RuO₄), for each molecule of precursor, the mean absolute error was 1.57 eV (47% of the mean size) in rev-vdW-DF2, 1.59 (47%) in r²SCAN+rVV10, 1.94 (57%) in optB88-vdW and 1.76 (52%) in RPBE. Every one was too far uphill in every method, so the methods' spread doesn't show this error. VASP repeated three of them in all but RPBE, and was a further 0.05 to 0.36 eV uphill (2% to 13% of the error). In rev-vdW-DF2, 93 differences between them of over 0.3 eV (5.1 on average) were 15% off, and 95% had the right sign. So rev-vdW-DF2 missed our pass mark (0.5 eV and 15%). For 3 that burn two precursors' ligands, the mean absolute error was 5.53 eV (8.9% of the mean size) in rev-vdW-DF2, 4.46 (7.1%) in r²SCAN+rVV10, 5.67 (9.1%) in optB88-vdW and 4.88 (7.8%) in RPBE. So rev-vdW-DF2 missed our pass mark (the same).", "Against 15 barriers of small molecules on Ru, Rh, Ir and NiAl, derived from measurements (three are those of functionals that match molecular beams, one of them RPBE), the mean absolute error was 0.41 eV (46% of the mean size) in rev-vdW-DF2, 0.50 (55%) in r²SCAN+rVV10, 0.35 (39%) in optB88-vdW and 0.16 (18%) in RPBE. On average rev-vdW-DF2 put the 7 from the gas 0.56 eV (77%) too low, the 5 splittings on the surface 0.29 eV (31%) too low and the 3 recombinations 0.28 eV (22%) too high. In rev-vdW-DF2, 29 differences between them of over 0.2 eV (0.87 on average) were 58% off, and 86% had the right sign. So rev-vdW-DF2 missed our pass mark (0.2 eV and 25%, with differences under 50% off and 85% right in sign). RPBE met it. Trends between faces are barely tested. No measured case had a halogen, a precursor or a large ligand, or was on Mo or a silicide.", "Against 9 binding energies of H, O and small molecules on Ru, Rh and Ir, derived from measurements, the mean absolute error was 0.33 eV (29% of the mean size) in rev-vdW-DF2, 0.49 (43%) in r²SCAN+rVV10, 0.33 (29%) in optB88-vdW and 0.29 (25%) in RPBE. In rev-vdW-DF2, all of them were too strong. RPBE's error is mostly that of NH₃ and two alkanes, which it binds too weakly or not at all. In rev-vdW-DF2, 7 differences between them of over 0.2 eV (0.61 on average) were 25% off, and 100% had the right sign. So rev-vdW-DF2 missed our pass mark (0.2 eV and 25%, with differences under 50% off and 85% right in sign). Trends between faces are barely tested. No measured case had a halogen, a precursor or a large ligand, or was on Mo or a compound."], "this_network": {"fragments": 73, "steps": {"with a saddle": 101, "with no saddle on their lowest proposed path": 1, "with an estimated top": 5, "dropped, since a fragment of theirs falls apart by itself": 1}, "layers": 12}, "how_steps_are_given": "Each functional's list is the reaction energy and the barrier (electronic, in eV), and log10 of the rate constant per second at 200, 300 and 400 °C. All are for the bare face, and count from reactants that lie apart, so crowding changes them. A rate is the constant times each reactant's coverage, and a landing's is for one site at its dose's pressure. The bonds and the prefactor are rev-vdW-DF2's, and the prefactor goes with the electronic barrier at 300 °C. The lists of fastest steps rank only scissions, chosen transfers and desorption, and not additions or most other reverse steps, which may be faster.", "cycle": {"simulation": "rev-vdW-DF2's at 400 °C", "outcome": "no growth of Mo, with solid C favoured", "route": "A closed route for one unit of film, which doesn't run at any useful rate. It's pieced together from the commonest steps in any of that simulation's cycles, with a preference for taking up a co-reactant and for ordinary by-products.", "net": {"reaction": "MoH2(EtCp)2(g) + 2 NH3(g) → Mo(s) + 6 C2H4(g) + 2 HCN(g)", "electronic energy, and free energy at 200, 300 and 400 °C with each gas at 1 bar, in eV": {"rev-vdW-DF2": [6.58, 2.01, 1.14, 0.29], "r²SCAN+rVV10": [7.17, 2.61, 1.74, 0.88], "optB88-vdW": [6.14, 1.58, 0.71, -0.15], "RPBE": [4.82, 0.25, -0.62, -1.47]}, "agreement": "The functionals disagree on the sign at 300 °C, where they differ by up to 2.36 eV, or 224% of its mean size.", "by_other_methods": {"about": "Enthalpy at 298 K, partly from measurement. The gases and the solid's free atoms are in each method, in Gaussians, with rev-vdW-DF2's vibrations. The atoms condense by their elements' measured enthalpies of sublimation (CRC Handbook, 2000), and a compound forms from its elements in rev-vdW-DF2. It has no spin–orbit coupling, whose lowering of a heavy atom would put deposition further downhill. No rate or simulation uses it. Against the tabulated enthalpies of 12 reductions of gaseous halides and oxides by H₂, the mean absolute error was 0.46 eV (20% of the mean size) in ωB97M-V, 0.55 (23%) in ωB97M(2) and 0.35 (15%) in CCSD(T). So ωB97M-V missed our pass mark (0.5 eV and 15%). On the 26 reactions by which the slabs' methods were checked, the mean absolute error was 0.72 eV (21% of the mean size) in ωB97M-V, 0.85 (25%) in ωB97M(2) and 0.32 (9.4%) in CCSD(T). On the 3 that burn ligands, the mean absolute error was 1.68 eV (2.7% of the mean size) in ωB97M-V, 1.68 (2.7%) in ωB97M(2) and 0.32 (2.1%) in CCSD(T) (on the 1 that gave a value). No scored case had Rh or Ir.", "enthalpy_at_25_°C_eV": {"CCSD(T)": 5.26, "ωB97M-V": 5.29, "ωB97M(2)": 5.88}}}, "doses": [{"dose": "MoH2(EtCp)2", "sum": "MoH2(EtCp)2(g) + C2* + 2 N* → Mo(s) + 2 CCCHCHCCC* + 2 HCN(g) + 14 H*", "steps": [{"step": "MoH2(EtCp)2(g) → MoH2(EtCp)2*", "rev-vdW-DF2": [-4.77, 0.0, 3.7, 3.6, 3.6], "r²SCAN+rVV10": [-5.22, 0.0, 3.7, 3.6, 3.6], "optB88-vdW": [-4.59, 0.0, 3.7, 3.6, 3.6], "RPBE": [-2.17, 0.0, 3.7, 3.6, 3.6]}, {"step": "MoH2(EtCp)2* → MoH(EtCp)2* + H*, with no saddle by assumption", "note": "Many starts of MoH2(EtCp)2* fell apart as they relaxed on the learned potential PET-MAD, so the simulation lets it split and rejoin with no saddle, beside any path that has one. DFT didn't test that.", "reaction_energy_eV": {"rev-vdW-DF2": -0.23, "r²SCAN+rVV10": -0.28, "optB88-vdW": -0.23, "RPBE": 0.01}}, {"step": "MoH(EtCp)2* → Mo(EtCp)2* + H*", "rev-vdW-DF2": [-0.23, 0.12, 12.3, 12.5, 12.7], "r²SCAN+rVV10": [-0.26, 0.16, 11.9, 12.2, 12.3], "optB88-vdW": [-0.21, 0.11, 12.5, 12.6, 12.7], "RPBE": [-0.17, 0.04, 13.0, 13.1, 13.1], "bonds_at_the_saddle": "Mo–H 2.50 Å", "log10_prefactor": 13.6}, {"step": "Mo(EtCp)2* → Mo(cyclo[C(CHCH3)CHCHCHCH])(EtCp)* + H*", "rev-vdW-DF2": [-0.56, 0.54, 8.2, 9.1, 9.7], "r²SCAN+rVV10": [-0.62, 0.57, 8.0, 8.8, 9.5], "optB88-vdW": [-0.51, 0.59, 7.7, 8.6, 9.3], "RPBE": [-0.56, 0.56, 8.0, 8.9, 9.5], "bonds_at_the_saddle": "C–H 1.57 Å", "log10_prefactor": 13.8}, {"step": "Mo(cyclo[C(CHCH3)CHCHCHCH])(EtCp)* → Mo(EtCp)* + cyclo[C(CHCH3)CHCHCHCH]*", "rev-vdW-DF2": [-0.08, 0.56, 7.5, 8.5, 9.3], "r²SCAN+rVV10": [-0.16, 0.6, 7.1, 8.2, 9.0], "optB88-vdW": [0.02, 0.51, 8.0, 9.0, 9.6], "RPBE": [0.46, 0.49, 8.3, 9.2, 9.8], "bonds_at_the_saddle": "Mo–C 3.19 Å", "log10_prefactor": 13.5}, {"step": "Mo(EtCp)* → Mo(cyclo[C(CHCH3)CHCHCHCH])* + H*", "rev-vdW-DF2": [-0.63, 0.27, 11.0, 11.3, 11.5], "r²SCAN+rVV10": [-0.76, 0.28, 10.9, 11.2, 11.5], "optB88-vdW": [-0.54, 0.33, 10.3, 10.7, 11.1], "RPBE": [-0.39, 0.36, 10.0, 10.5, 10.8], "bonds_at_the_saddle": "C–H 1.48 Å", "log10_prefactor": 13.7}, {"step": "Mo(cyclo[C(CHCH3)CHCHCHCH])* → Mo* + cyclo[C(CHCH3)CHCHCHCH]*", "rev-vdW-DF2": [-0.04, 0.18, 11.1, 11.5, 11.7], "r²SCAN+rVV10": [-0.01, 0.22, 10.6, 11.0, 11.4], "optB88-vdW": [-0.12, 0.12, 11.7, 12.0, 12.2], "RPBE": [-0.2, 0.11, 11.9, 12.1, 12.2], "bonds_at_the_saddle": "Mo–C 3.06 Å", "log10_prefactor": 13.0}, {"step": "cyclo[C(CHCH3)CHCHCHCH]* → cyclo[C(CHCH2)CHCHCHCH]* + H*", "times": "2", "rev-vdW-DF2": [-0.79, 0.33, 10.6, 11.0, 11.3], "r²SCAN+rVV10": [-0.88, 0.3, 10.9, 11.2, 11.5], "optB88-vdW": [-0.74, 0.41, 9.8, 10.3, 10.7], "RPBE": [-0.67, 0.39, 10.0, 10.5, 10.9], "bonds_at_the_saddle": "C–H 1.51 Å", "log10_prefactor": 13.9}, {"step": "cyclo[C(CHCH2)CHCHCHCH]* → cyclo[C(CHCH)CHCHCHCH]* + H*", "times": "2", "rev-vdW-DF2": [-0.38, 0.72, 6.7, 7.8, 8.6], "r²SCAN+rVV10": [-0.45, 0.72, 6.7, 7.8, 8.6], "optB88-vdW": [-0.33, 0.79, 5.9, 7.1, 8.0], "RPBE": [-0.32, 0.76, 6.2, 7.4, 8.2], "bonds_at_the_saddle": "C–H 1.45 Å", "log10_prefactor": 14.1}, {"step": "cyclo[C(CHCH)CHCHCHCH]* → cyclo[C(CHC)CHCHCHCH]* + H*", "times": "2", "rev-vdW-DF2": [-0.25, 0.64, 7.3, 8.4, 9.1], "r²SCAN+rVV10": [-0.31, 0.71, 6.6, 7.8, 8.6], "optB88-vdW": [-0.25, 0.63, 7.5, 8.5, 9.2], "RPBE": [-0.24, 0.62, 7.5, 8.6, 9.3], "bonds_at_the_saddle": "C–H 1.72 Å", "log10_prefactor": 14.0}, {"step": "cyclo[C(CHC)CHCHCHCH]* → cyclo[C(CC)CHCHCHCH]* + H*", "times": "2", "rev-vdW-DF2": [-0.19, 0.79, 6.1, 7.4, 8.3], "r²SCAN+rVV10": [-0.27, 0.79, 6.1, 7.3, 8.2], "optB88-vdW": [-0.15, 0.85, 5.4, 6.8, 7.8], "RPBE": [-0.15, 0.84, 5.6, 6.9, 7.9], "bonds_at_the_saddle": "C–H 1.52 Å", "log10_prefactor": 14.3}, {"step": "cyclo[C(CC)CHCHCHCH]* → CHCHCHCHCCC*", "times": "2", "rev-vdW-DF2": [-0.13, 0.93, 4.0, 5.6, 6.8], "r²SCAN+rVV10": [-0.21, 0.94, 3.9, 5.6, 6.7], "optB88-vdW": [-0.09, 0.98, 3.5, 5.3, 6.5], "RPBE": [-0.11, 0.97, 3.6, 5.3, 6.5], "bonds_at_the_saddle": "C–C 2.00 Å", "log10_prefactor": 13.8}, {"step": "CHCHCHCHCCC* → CCHCHCHCCC* + H*", "times": "2", "rev-vdW-DF2": [-0.43, 0.42, 9.8, 10.4, 10.9], "r²SCAN+rVV10": [-0.51, 0.44, 9.7, 10.3, 10.8], "optB88-vdW": [-0.43, 0.45, 9.5, 10.2, 10.7], "RPBE": [-0.44, 0.44, 9.6, 10.3, 10.8], "bonds_at_the_saddle": "C–H 1.55 Å", "log10_prefactor": 14.1}, {"step": "CCHCHCHCCC* → CCCHCHCCC* + H*", "times": "2", "rev-vdW-DF2": [-0.52, 0.51, 8.5, 9.3, 9.8], "r²SCAN+rVV10": [-0.63, 0.48, 8.8, 9.5, 10.0], "optB88-vdW": [-0.48, 0.57, 7.9, 8.8, 9.4], "RPBE": [-0.45, 0.61, 7.4, 8.4, 9.1], "bonds_at_the_saddle": "C–H 1.51 Å", "log10_prefactor": 13.8}, {"step": "C2* → 2 C*", "rev-vdW-DF2": [0.13, 1.78, -5.2, -2.0, 0.3], "r²SCAN+rVV10": [0.1, 1.82, -5.6, -2.3, 0.1], "optB88-vdW": [0.21, 1.78, -5.1, -1.9, 0.4], "RPBE": [0.35, 1.74, -4.7, -1.5, 0.7], "bonds_at_the_saddle": "C–C 2.06 Å", "log10_prefactor": 13.7}, {"step": "C* + N* → CN*", "times": "2", "rev-vdW-DF2": [0.51, 1.96, -7.7, -4.1, -1.5], "r²SCAN+rVV10": [0.58, 2.09, -9.1, -5.2, -2.5], "optB88-vdW": [0.52, 1.95, -7.5, -4.0, -1.4], "RPBE": [0.43, 1.84, -6.4, -3.0, -0.6], "bonds_at_the_saddle": "C–N 1.88 Å", "log10_prefactor": 13.2}, {"step": "CN* + H* → HCN*", "times": "2", "rev-vdW-DF2": [0.12, 1.24, 0.5, 2.8, 4.4], "r²SCAN+rVV10": [0.18, 1.32, -0.4, 2.1, 3.8], "optB88-vdW": [0.11, 1.25, 0.4, 2.7, 4.3], "RPBE": [0.08, 1.24, 0.5, 2.8, 4.4], "bonds_at_the_saddle": "C–H 1.65 Å", "log10_prefactor": 13.7}, {"step": "HCN* → HCN(g)", "times": "2", "rev-vdW-DF2": [3.36, 3.36, -18.3, -12.1, -7.8], "r²SCAN+rVV10": [3.65, 3.65, -21.4, -14.7, -10.0], "optB88-vdW": [3.23, 3.23, -16.9, -11.0, -6.8], "RPBE": [2.58, 2.58, -9.9, -5.2, -1.9], "log10_prefactor": 17.4}, {"step": "Mo* → Mo(s)", "reaction_energy_eV": {"rev-vdW-DF2": -1.12, "r²SCAN+rVV10": -1.18, "optB88-vdW": -1.03, "RPBE": -0.99}}]}, {"dose": "NH3", "sum": "2 CCCHCHCCC* + 2 NH3(g) + 14 H* → 6 C2H4(g) + C2* + 2 N*", "steps": [{"step": "CCCHCHCCC* → CCHCHCC* + C2*", "times": "2", "rev-vdW-DF2": [-0.55, 1.05, 2.3, 4.2, 5.5], "r²SCAN+rVV10": [-0.58, 1.12, 1.5, 3.5, 5.0], "optB88-vdW": [-0.6, 1.03, 2.5, 4.3, 5.7], "RPBE": [-0.58, 1.09, 1.8, 3.8, 5.2], "bonds_at_the_saddle": "C–C 2.22 Å", "log10_prefactor": 13.4}, {"step": "CCHCHCC* → CHCC* + CHC*", "times": "2", "rev-vdW-DF2": [-0.28, 1.07, 2.7, 4.6, 5.9], "r²SCAN+rVV10": [-0.41, 1.03, 3.1, 4.9, 6.1], "optB88-vdW": [-0.2, 1.16, 1.7, 3.7, 5.1], "RPBE": [-0.21, 1.17, 1.6, 3.6, 5.1], "bonds_at_the_saddle": "C–C 1.90 Å", "log10_prefactor": 13.9}, {"step": "CHCC* → C2* + CH*", "times": "2", "rev-vdW-DF2": [-0.85, 0.48, 8.3, 9.1, 9.8], "r²SCAN+rVV10": [-0.97, 0.49, 8.2, 9.1, 9.7], "optB88-vdW": [-0.89, 0.47, 8.4, 9.2, 9.8], "RPBE": [-0.89, 0.48, 8.3, 9.2, 9.8], "bonds_at_the_saddle": "C–C 1.95 Å", "log10_prefactor": 13.4}, {"step": "NH3(g) → NH3*", "times": "2", "rev-vdW-DF2": [-1.12, 0.0, 5.3, 5.2, 5.2], "r²SCAN+rVV10": [-1.21, 0.0, 5.3, 5.2, 5.2], "optB88-vdW": [-1.12, 0.0, 5.3, 5.2, 5.2], "RPBE": [-0.67, 0.0, 5.3, 5.2, 5.2]}, {"step": "CH* → C* + H*", "times": "2", "rev-vdW-DF2": [-0.01, 1.11, 2.3, 4.2, 5.5], "r²SCAN+rVV10": [-0.03, 1.18, 1.5, 3.5, 4.9], "optB88-vdW": [0.04, 1.17, 1.6, 3.6, 5.0], "RPBE": [0.16, 1.24, 0.9, 3.0, 4.5], "bonds_at_the_saddle": "C–H 1.53 Å", "log10_prefactor": 13.9}, {"step": "2 C* → C2*", "rev-vdW-DF2": [-0.13, 1.65, -4.3, -1.3, 0.9], "r²SCAN+rVV10": [-0.1, 1.72, -5.0, -1.9, 0.4], "optB88-vdW": [-0.21, 1.57, -3.5, -0.6, 1.4], "RPBE": [-0.35, 1.39, -1.5, 1.1, 2.8], "bonds_at_the_saddle": "C–C 2.06 Å", "log10_prefactor": 13.2}, {"step": "NH3* + N* → NH2* + NH*", "times": "2", "rev-vdW-DF2": [-0.63, 0.58, 7.3, 8.1, 8.7], "r²SCAN+rVV10": [-0.65, 0.62, 7.0, 7.8, 8.4], "optB88-vdW": [-0.62, 0.6, 7.1, 7.9, 8.5], "RPBE": [-0.45, 0.7, 6.1, 7.1, 7.8], "bonds_at_the_saddle": "N–H 1.22 Å, N–H 1.45 Å", "log10_prefactor": 13.2}, {"step": "NH2* → NH* + H*", "times": "2", "rev-vdW-DF2": [-0.92, 0.52, 9.3, 10.0, 10.5], "r²SCAN+rVV10": [-1.03, 0.5, 9.5, 10.1, 10.6], "optB88-vdW": [-0.89, 0.59, 8.5, 9.3, 9.9], "RPBE": [-0.81, 0.62, 8.2, 9.1, 9.7], "bonds_at_the_saddle": "N–H 1.27 Å", "log10_prefactor": 14.5}, {"step": "NH* → H* + N*", "times": "4", "rev-vdW-DF2": [-0.2, 1.16, 2.6, 4.5, 5.9], "r²SCAN+rVV10": [-0.25, 1.21, 2.1, 4.1, 5.5], "optB88-vdW": [-0.2, 1.22, 2.0, 4.0, 5.4], "RPBE": [-0.2, 1.19, 2.4, 4.3, 5.7], "bonds_at_the_saddle": "N–H 1.30 Å", "log10_prefactor": 14.8}, {"step": "C2* + H* → CHC*", "times": "4", "rev-vdW-DF2": [0.15, 1.15, 1.3, 3.4, 4.9], "r²SCAN+rVV10": [0.21, 1.24, 0.4, 2.6, 4.2], "optB88-vdW": [0.14, 1.19, 0.9, 3.0, 4.6], "RPBE": [0.1, 1.15, 1.3, 3.4, 4.9], "bonds_at_the_saddle": "C–H 1.39 Å", "log10_prefactor": 13.5}, {"step": "CHC* + H* → C2H2*", "times": "6", "rev-vdW-DF2": [0.03, 1.1, 2.0, 4.1, 5.5], "r²SCAN+rVV10": [0.08, 1.2, 1.0, 3.2, 4.8], "optB88-vdW": [0.01, 1.11, 1.9, 4.0, 5.4], "RPBE": [-0.01, 1.1, 2.0, 4.1, 5.5], "bonds_at_the_saddle": "C–H 1.69 Å", "log10_prefactor": 13.8}, {"step": "C2H2* + H* → CH2CH*", "times": "6", "rev-vdW-DF2": [1.13, 1.17, -0.2, 2.1, 3.7], "r²SCAN+rVV10": [1.24, 1.27, -1.2, 1.3, 3.0], "optB88-vdW": [1.1, 1.16, -0.1, 2.2, 3.8], "RPBE": [1.1, 1.15, 0.1, 2.3, 3.9], "bonds_at_the_saddle": "C–H 1.18 Å", "log10_prefactor": 12.4}, {"step": "CH2CH* + H* → C2H4*", "times": "6", "rev-vdW-DF2": [0.47, 0.91, 3.4, 5.1, 6.3], "r²SCAN+rVV10": [0.52, 0.99, 2.6, 4.4, 5.8], "optB88-vdW": [0.44, 0.92, 3.3, 5.1, 6.3], "RPBE": [0.41, 0.89, 3.6, 5.3, 6.5], "bonds_at_the_saddle": "C–H 1.61 Å", "log10_prefactor": 13.1}, {"step": "C2H4* → C2H4(g)", "times": "6", "rev-vdW-DF2": [1.79, 1.79, -2.3, 1.1, 3.4], "r²SCAN+rVV10": [2.04, 2.04, -4.9, -1.0, 1.6], "optB88-vdW": [1.66, 1.66, -0.9, 2.2, 4.4], "RPBE": [0.95, 0.95, 6.7, 8.5, 9.7], "log10_prefactor": 16.9}]}]}, "competing_reactions": {"fastest_steps_of_each_reactant_and_ligand": {"MoH2(EtCp)2*": [{"step": "MoH2(EtCp)2* → MoH(EtCp)2* + H*, with no saddle by assumption", "values": "as above"}, {"step": "MoH2(EtCp)2* → MoH(EtCp)2* + H*", "rev-vdW-DF2": [-0.23, 0.16, 12.0, 12.3, 12.4], "r²SCAN+rVV10": [-0.28, 0.18, 11.8, 12.1, 12.3], "optB88-vdW": [-0.23, 0.16, 12.0, 12.2, 12.4], "RPBE": [0.01, 0.21, 11.4, 11.8, 12.0], "bonds_at_the_saddle": "Mo–H 2.29 Å", "log10_prefactor": 13.6}, {"step": "MoH2(EtCp)2* → MoH2(cyclo[C(CHCH3)CHCHCHCH])(EtCp)* + H*", "rev-vdW-DF2": [-0.75, 0.3, 10.7, 11.0, 11.3], "r²SCAN+rVV10": [-0.9, 0.3, 10.7, 11.1, 11.3], "optB88-vdW": [-0.67, 0.35, 10.2, 10.6, 11.0], "RPBE": [-0.26, 0.48, 8.8, 9.5, 10.0], "bonds_at_the_saddle": "C–H 1.46 Å", "log10_prefactor": 13.7}, {"step": "MoH2(EtCp)2* → MoH2(EtCp)2(g)", "rev-vdW-DF2": [4.77, 4.77, -33.8, -24.7, -18.4], "r²SCAN+rVV10": [5.22, 5.22, -38.6, -28.7, -21.8], "optB88-vdW": [4.59, 4.59, -31.9, -23.1, -17.0], "RPBE": [2.17, 2.17, -6.1, -1.9, 1.1], "log10_prefactor": 17.2}], "NH3*": [{"step": "NH3* + N* → NH2* + NH*", "values": "as above"}, {"step": "NH3* → NH2* + H*", "rev-vdW-DF2": [-0.83, 0.76, 5.8, 6.9, 7.7], "r²SCAN+rVV10": [-0.9, 0.78, 5.7, 6.8, 7.6], "optB88-vdW": [-0.82, 0.82, 5.2, 6.4, 7.3], "RPBE": [-0.65, 0.92, 4.1, 5.5, 6.5], "bonds_at_the_saddle": "N–H 1.33 Å", "log10_prefactor": 13.6}, {"step": "NH3* → NH3(g)", "rev-vdW-DF2": [1.12, 1.12, 4.3, 6.2, 7.5], "r²SCAN+rVV10": [1.21, 1.21, 3.3, 5.4, 6.8], "optB88-vdW": [1.12, 1.12, 4.3, 6.2, 7.4], "RPBE": [0.67, 0.67, 9.1, 10.2, 10.8], "log10_prefactor": 16.0}], "(EtCp)*": [{"step": "(EtCp)* → cyclo[C(CHCH3)CHCHCHCH]* + H*", "rev-vdW-DF2": [-0.65, 0.12, 12.7, 12.7, 12.7], "r²SCAN+rVV10": [-0.78, 0.1, 12.9, 12.9, 12.9], "optB88-vdW": [-0.57, 0.17, 12.2, 12.3, 12.4], "RPBE": [-0.25, 0.35, 10.3, 10.8, 11.1], "bonds_at_the_saddle": "C–H 1.47 Å", "log10_prefactor": 13.8}, {"step": "(EtCp)* → cyclo[C(CH2CH2)CHCHCHCH]* + H*", "rev-vdW-DF2": [-0.56, 0.66, 6.9, 7.8, 8.5], "r²SCAN+rVV10": [-0.67, 0.68, 6.7, 7.6, 8.3], "optB88-vdW": [-0.47, 0.73, 6.2, 7.2, 8.0], "RPBE": [-0.12, 0.99, 3.4, 4.9, 6.0], "bonds_at_the_saddle": "C–H 1.56 Å", "log10_prefactor": 13.6}]}, "the_precursor_alone": {"about": "One dose and purge of the precursor on the clean face at 400 °C, in rev-vdW-DF2's simulation.", "gases_given_off_less_taken_up_per_nm2": {"H2(g)": 13, "MoH2(EtCp)2(g)": -1.6}, "left_on_each_nm2": {"CCCHCHCCC*": 2.4, "C2*": 1.9, "C*": 0.47, "CCCHCHCC*": 0.097}, "one_of_its_routes": "MoH2(EtCp)2(g) → Mo(s) + 2 CCCHCHCCC* + 8 H2(g)", "steps": [{"step": "MoH2(EtCp)2(g) → MoH2(EtCp)2*", "values": "as above"}, {"step": "MoH2(EtCp)2* → MoH(EtCp)2* + H*, with no saddle by assumption", "values": "as above"}, {"step": "MoH(EtCp)2* → Mo(EtCp)2* + H*", "values": "as above"}, {"step": "Mo(EtCp)2* → Mo(cyclo[C(CHCH3)CHCHCHCH])(EtCp)* + H*", "values": "as above"}, {"step": "Mo(cyclo[C(CHCH3)CHCHCHCH])(EtCp)* → Mo(EtCp)* + cyclo[C(CHCH3)CHCHCHCH]*", "values": "as above"}, {"step": "Mo(EtCp)* → Mo(cyclo[C(CHCH3)CHCHCHCH])* + H*", "values": "as above"}, {"step": "Mo(cyclo[C(CHCH3)CHCHCHCH])* → Mo* + cyclo[C(CHCH3)CHCHCHCH]*", "values": "as above"}, {"step": "cyclo[C(CHCH3)CHCHCHCH]* → cyclo[C(CHCH2)CHCHCHCH]* + H*", "times": "2", "values": "as above"}, {"step": "cyclo[C(CHCH2)CHCHCHCH]* → cyclo[C(CHCH)CHCHCHCH]* + H*", "times": "2", "values": "as above"}, {"step": "cyclo[C(CHCH)CHCHCHCH]* → cyclo[C(CHC)CHCHCHCH]* + H*", "times": "2", "values": "as above"}, {"step": "cyclo[C(CHC)CHCHCHCH]* → cyclo[C(CC)CHCHCHCH]* + H*", "times": "2", "values": "as above"}, {"step": "cyclo[C(CC)CHCHCHCH]* → CHCHCHCHCCC*", "times": "2", "values": "as above"}, {"step": "CHCHCHCHCCC* → CCHCHCHCCC* + H*", "times": "2", "values": "as above"}, {"step": "CCHCHCHCCC* → CCCHCHCCC* + H*", "times": "2", "values": "as above"}, {"step": "2 H* → H2*, with no saddle by assumption", "times": "8", "note": "Many starts of H2* fell apart as they relaxed on the learned potential PET-MAD, so the simulation lets it split and rejoin with no saddle, beside any path that has one. DFT didn't test that.", "reaction_energy_eV": {"rev-vdW-DF2": 1.01, "r²SCAN+rVV10": 1.13, "optB88-vdW": 0.99, "RPBE": 0.95}}, {"step": "H2* → H2(g)", "times": "8", "rev-vdW-DF2": [0.4, 0.4, 10.5, 11.1, 11.6], "r²SCAN+rVV10": [0.49, 0.49, 9.5, 10.3, 10.9], "optB88-vdW": [0.35, 0.35, 11.0, 11.6, 11.9], "RPBE": [0.21, 0.21, 12.6, 12.8, 13.0], "log10_prefactor": 14.7}, {"step": "Mo* → Mo(s)", "values": "as above"}]}, "by_thermodynamics": {"about": "Each reactant's most favourable overall reaction by itself or with the film, whatever its rate, among the calculated solids and this network's gases, by rev-vdW-DF2's free energy at 300 °C.", "MoH2(EtCp)2": {"reaction": "27 Mo(s) + MoH2(EtCp)2(g) → 14 Mo2C(s) + 10 H2(g)", "electronic energy, and free energy at 200, 300 and 400 °C with each gas at 1 bar, in eV": {"rev-vdW-DF2": [-7.38, -14.75, -15.79, -16.87], "r²SCAN+rVV10": [-5.66, -13.03, -14.07, -15.15], "optB88-vdW": [-6.74, -14.11, -15.15, -16.23], "RPBE": [-3.72, -11.09, -12.13, -13.21]}, "agreement": "The functionals agree on the sign at 300 °C, where they differ by up to 3.66 eV, or 26% of its mean size."}, "NH3": {"reaction": "2 Mo(s) + NH3(g) → Mo2N(s) + 3/2 H2(g)", "electronic energy, and free energy at 200, 300 and 400 °C with each gas at 1 bar, in eV": {"rev-vdW-DF2": [-0.29, -0.78, -0.82, -0.86], "r²SCAN+rVV10": [-0.12, -0.61, -0.64, -0.69], "optB88-vdW": [-0.35, -0.84, -0.88, -0.92], "RPBE": [0.37, -0.12, -0.16, -0.2]}, "agreement": "The functionals agree on the sign at 300 °C, where they differ by up to 0.72 eV, or 115% of its mean size."}}, "decomposition_in_the_gas": {"method": "Single points in Gaussian bases in our DFT code, on PBE0-D3(BJ) structures, for the single steps that a search with the learned potential OrbMol-v2 found likeliest. Saddles have transition-state theory's rates, and bonds that break without one a ceiling, from rejoining at every collision. The rates are for 10 Pa of the vapour in 100 Pa of N2, and are forward ones alone, so less is lost where the products rejoin. Surfaces, chains and routes of several steps aren't counted, and can be far faster. Against 5 measured rates of silanes' and aluminium alkyls' eliminations at high pressure, the rates were off by a mean factor of 18.1 in ωB97M-V, 19.8 in PBE0-D3(BJ) and 86.0 in r²SCAN-D4. As free-energy barriers, in ωB97M-V, 8 differences between them of over 0.2 eV (0.68 on average) were 29% off, and 100% had the right sign. So ωB97M-V missed our pass mark (tenfold, with differences under 50% off and 85% right in sign). No transition metal's rate was checked, nor the slowing at low pressure. These rates aren't in the simulation.", "MoH2(EtCp)2": {"fastest_at_400_°C": "MoH2(EtCp)2 → Mo(EtCp)2 + H2", "doubts": ["Some of these results are doubtful; see the notes after them."], "log10 of a ceiling on the calculated channels' forward rate per second at 200, 300 and 400 °C": {"ωB97M-V": [5.8, 6.7, 6.8], "PBE0-D3(BJ)": [5.5, 6.7, 6.8], "r²SCAN-D4": [5.2, 6.6, 6.8], "ωB97M(2)": [2.7, 5.3, 6.6]}, "notes_on_the_results": {"doubts": ["The fastest channel, MoH2(EtCp)2 → Mo(EtCp)2 + H2, needs a change of spin, so its real rate may be lower by many powers of ten."]}}, "NH3": {"fastest_at_400_°C": "NH3 → NH2 + H", "log10 of a ceiling on the calculated channels' forward rate per second at 200, 300 and 400 °C": {"ωB97M-V": [-38.2, -29.6, -23.6], "PBE0-D3(BJ)": [-36.8, -28.6, -22.7], "r²SCAN-D4": [-36.3, -28.1, -22.3], "ωB97M(2)": [-38.4, -29.8, -23.8], "CCSD(T)": [-37.9, -29.4, -23.5]}}}}, "simulated_growth": {"about": "Simulated every 25 °C. Growth is the metal's atoms a nm² in the last cycle, and counts from 0.15. It's unlimited, as in chemical vapour deposition, if it's over 30 or if a dose of the precursor by itself still deposits over a quarter as much after 200 to 1,900 s of it, on the shared steps, which lack any traps or routes that this cycle's add. That deposit may then still be changing, by tenfold or more. What one reactant deposits otherwise is named at about that share, and etching is a net loss of the metal. Such rates assume an endless supply of gas. Self-limited growth needn't be saturated, since the cycle may clear the residues that stop a reactant by itself. A window is where growth is self-limited, the metal's share of the deposit is within 9 at.% of the film's, the precursor doesn't go on depositing with its residues, and no foreign solid is named. One is named only if it's favoured at the end of every dose (in unlimited growth, of the precursor's), among the elements and the incomplete set of compounds, nearly all binary, that were calculated. The face also has to hold over one atom a nm² of each of its foreign elements, even if only in whole ligands, so a solid may be favoured within a window too. Of several, the one that gains most for each of its atoms is named, though another may be more stable. Wherever growth passed those tests as self-limited, up to five cycles were also run with the precursor's dose 100 times as long, and likewise with that of any co-reactant with Al or Zn. The precursor's part of a deposit is its metal, and that co-reactant's is all the rest. Unless that part was then under 4.5 atoms a nm², or under 7.5 times the usual growth, whole runs followed with the dose 10 and 100 times as long, and one that swings gives its mean. A rise from one length to the next is steep if each usual dose's length adds over 0.15 atoms a nm², and over a quarter of the usual growth. Growth doesn't count as self-limited where that part passes 45 atoms a nm² (80 for the precursor on a metal, with a co-reactant of Si or B, or with one of Al or Zn where the precursor alone deposits under 0.15) with or after a steep rise, even if it then levels off. Where the hundredfold dose gave under 45, but over 13.5 and over 22.5 times the usual growth, a dose 1,000 times as long was run too, which counts only if its own rise is steep. All those runs start from the clean face, which a longer dose can poison sooner, so a rise can be missed. The amounts are given up to 400 °C, and not for the further runs. All four functionals put every checked deposition from a halide, a carbonyl or RuO4 too far uphill, by about half of its enthalpy's mean size, so a lack of growth, or etching, may be false even where they agree.", "doubt": "As the precursor lands, a ligand already lets go of much of its hold on the metal, so its binding includes that, and its first barriers aren't those of the whole molecule. Whether a search finds such a form is partly chance, and can make similar precursors' binding differ by over 2 eV. The precursor's carbon has no sink in the model's main runs, so any that stays shuts the face, and limits the growth by assumption. A lack of deposition by the precursor alone, or a window's upper end, is therefore no sign that it's stable. In the other limit, if its carbon can also become graphite with no barrier, which may be too easy, the precursor alone first goes on depositing at 200 °C in rev-vdW-DF2. Only bare C atoms and chains become graphite, so any other fragments can jam the face, and delay that by over 100 K. Growth counts as self-limited at 475 to 650 °C in RPBE, though it's unlimited at a lower temperature. Only thresholds tell the two apart, so it may still rise in step with the dose. ", "rev-vdW-DF2": {"outcomes": {"50 °C": "no growth of Mo, with solid MoC favoured", "75 to 175 °C": "no growth of Mo, with solid MoN favoured", "200 °C": "no growth of Mo, with solid MoC favoured", "225 to 475 °C": "no growth of Mo, with solid C favoured", "500 to 650 °C": "no growth of Mo, with solid MoC favoured"}, "°C": [100, 150, 200, 250, 300, 350, 400], "Mo in a cycle": [0, 0, 0, 0, 0, 0, 0.0069], "Mo from the precursor alone, with no sink for its carbon": [0, 0, 0, 0, 0, 0, 0], "Mo from the precursor alone, if its residues can form solids, and its carbon graphite, with no barrier": [0, 0, 0.97, 1.9, 5.7, 57, 470], "C left in broken ligands by its first dose": [24, 24, 25, 25, 25, 24, 22], "at_400_°C_where_the_cycles_give_no_growth": {"left_on_each_nm2": {"N*": 8.7, "C2*": 5.5, "CN*": 1.1, "C*": 0.9}, "most_limiting_step": "NH3* + N* → NH2* + NH*, in the dose and purge of NH3. Its barrier on the bare face is 0.58 eV. Made ten times faster both ways, it raises the growth a few cycles later from 0.0069 to 0.06, the most of 29 tried that pile up no residue. Over the last 20 of 200 more cycles the mean growth is 0.061 with that haste, and 0.0069 without."}}, "r²SCAN+rVV10": {"outcomes": {"50 to 100 °C": "no growth of Mo, with solid MoC favoured", "125 to 150 °C": "no growth of Mo, with solid MoN favoured", "175 to 200 °C": "no growth of Mo, with solid MoC favoured", "225 to 550 °C": "no growth of Mo, with solid C favoured", "575 to 650 °C": "no growth of Mo, with solid MoC favoured"}, "°C": [100, 150, 200, 250, 300, 350, 400], "Mo in a cycle": [0, 0, 0, 0, 0, 0, 0], "Mo from the precursor alone, with no sink for its carbon": [0, 0, 0, 0, 0, 0, 0], "Mo from the precursor alone, if its residues can form solids, and its carbon graphite, with no barrier": [0, 0, 0, 1.8, 2.0, 6.0, 48], "C left in broken ligands by its first dose": [23, 24, 24, 25, 25, 24, 22], "at_400_°C_where_the_cycles_give_no_growth": {"left_on_each_nm2": {"N*": 10, "CN*": 4.2, "C2*": 2.9, "C*": 0.25}, "most_limiting_step": "HCN* → HCN(g), in the dose and purge of NH3. Its barrier on the bare face is 3.65 eV. Made ten times faster both ways, it raises the growth a few cycles later from 3.2e-07 to 0.00077, the most of 31 tried that pile up no residue. Over the last 20 of 200 more cycles the mean growth is 0.0064 with that haste, and 0.0013 without."}}, "optB88-vdW": {"outcomes": {"50 °C": "no growth of Mo, with solid Mo2C favoured", "75 to 225 °C": "no growth of Mo, with solid MoN favoured", "250 to 575 °C": "no growth of Mo, with solid C favoured", "600 to 625 °C": "no growth of Mo, with solid MoC favoured", "650 °C": "self-limited growth, with solid MoC favoured"}, "°C": [100, 150, 200, 250, 300, 350, 400], "Mo in a cycle": [0, 0, 0, 0, 0, 0, 0.02], "Mo from the precursor alone, with no sink for its carbon": [0, 0, 0, 0, 0, 0, 0], "Mo from the precursor alone, if its residues can form solids, and its carbon graphite, with no barrier": [0, 0, 0.41, 1.8, 3.1, 25, 210], "C left in broken ligands by its first dose": [24, 24, 25, 25, 25, 24, 22], "at_400_°C_where_the_cycles_give_no_growth": {"left_on_each_nm2": {"N*": 8.1, "C2*": 5.7, "C*": 1.4, "CN*": 0.52}, "most_limiting_step": "NH3* + N* → NH2* + NH*, in the dose and purge of NH3. Its barrier on the bare face is 0.60 eV. Made ten times faster both ways, it raises the growth a few cycles later from 0.02 to 0.1, the most of 31 tried that pile up no residue. Over the last 20 of 200 more cycles the mean growth is 0.11 with that haste, and 0.02 without."}}, "RPBE": {"outcomes": {"50 to 100 °C": "no growth of Mo, with solid Mo2C favoured", "125 °C": "unlimited growth, with solid Mo2C favoured", "150 to 225 °C": "no growth of Mo, with solid Mo2C favoured", "250 to 400 °C": "no growth of Mo, with solid C favoured; the precursor by itself deposits more if its residues can form Mo2C", "425 to 450 °C": "no growth of Mo, with solid Mo2C favoured; the precursor by itself deposits more if its residues can form Mo2C", "475 to 650 °C": "self-limited growth, with solid Mo2C favoured; the precursor by itself deposits more if its residues can form Mo2C"}, "°C": [100, 150, 200, 250, 300, 350, 400], "Mo in a cycle": [0, 0.02, 0.01, 0, 0, 0, 0], "Mo from the precursor alone, with no sink for its carbon": [0.14, 0.048, 0.032, 0, 0, 0, 0], "the same if its residues can form solids": [0.14, 0.021, 0, 7.5, 8.7, 92, 820], "Mo from the precursor alone, if its residues can form solids, and its carbon graphite, with no barrier": [0.024, 46, 110, 440, 5300, 45000, 87000], "still_changing_in_the_last_cycle": "125 to 150 and 450 to 500 °C", "earlier_cycles_that_did_grow_where_the_last_doesn't,_if_ten_or_more": {"150 °C": 39}, "C left in broken ligands by its first dose": [15, 13, 13, 13, 14, 14, 12], "at_100_°C_where_the_cycles_give_no_growth": {"left_on_each_nm2": {"N*": 7.2, "C2*": 1.9, "CCHCHCC*": 1.8, "Mo(cyclo[C(CHCH3)CHCHCHCH])(EtCp)*": 0.16}, "most_limiting_step": "Mo(cyclo[C(CHCH3)CHCHCHCH])(EtCp)* → Mo(EtCp)* + cyclo[C(CHCH3)CHCHCHCH]*, in the dose and purge of NH3. Its barrier on the bare face is 0.49 eV. Made ten times faster both ways, it raises the growth a few cycles later from 0.00054 to 0.0048, the most of 26 tried that pile up no residue. Over the last 20 of 200 more cycles the mean growth is 0.17 with that haste, and 0.011 without."}}, "rev-vdW-DF2, if every adsorbate crowds every other": {"50 to 125 °C": "no growth of Mo, with solid MoC favoured", "150 to 175 °C": "no growth of Mo, with solid C favoured", "200 °C": "no growth of Mo, with solid MoC favoured", "225 to 650 °C": "no growth of Mo, with solid C favoured"}}, "one_simulated_cycle": {"about": "Cycle 50 of rev-vdW-DF2's simulation at 400 °C, on each nm². Only the largest amounts are given.", "doses": [{"dose": "MoH2(EtCp)2", "gases_given_off_less_taken_up": {"N2(g)": 0.2, "H2(g)": 0.065, "MoH2(EtCp)2(g)": -0.0069}, "left_after_its_purge": {"N*": 8.4, "C2*": 5.5, "CN*": 1.0, "C*": 0.98}}, {"dose": "NH3", "gases_given_off_less_taken_up": {"H2(g)": 2.5, "NH3(g)": -1.7, "N2(g)": 0.61, "HCN(g)": 0.091}, "left_after_its_purge": {"N*": 8.7, "C2*": 5.5, "CN*": 1.1, "C*": 0.9}}]}, "simulated_window_up_to_400_°C": {"rev-vdW-DF2": "none", "r²SCAN+rVV10": "none", "optB88-vdW": "none", "RPBE": "none", "agreement": "No functional has one.", "rev-vdW-DF2, if every adsorbate crowds every other": "none"}}